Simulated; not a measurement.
{"formula": "Ta3FeAl2C", "space_group": "Fd-3m", "property": "relaxed structure and formation energy", "method": {"name": "r²SCAN", "program": "dft", "known_error": "On magnetic metals in our tests, it missed measured formation enthalpies by 0.08 eV per atom and volumes by 2% on average. Its competing phases and elements may have used any of our builds. Put on one zero, their energies agreed within 0.13 meV per atom in nine of ten, but about one magnetic run in fifty ended in another state."}, "notes": ["A learned potential took the relaxation's first steps, and DFT finished it. No distortion of lower symmetry was looked for, except any that an order of spins or orbitals brings, so the crystal may be unstable against one.", "The values with spin–orbit coupling rest on a further run, with no atom moved and the spins started along c. All the others leave it out.", "The hull is built from a list of measured and predicted phases of these elements, in the same method. Most of those were relaxed by a learned potential and then loosely by DFT, which in a few left the potential's cell as it was.", "In our tests the cohesive energies of 22 transition metals missed by 0.4 eV per atom on average, and a compound carries its elements' errors in proportion.", "The states at the Fermi level are averaged over about 0.1 eV.", "Our list of phases has no other structure of this formula, so none was compared.", "r²SCAN puts the magnetic metals Cr, Fe and Co too low in energy beside many of their compounds, so one that has been made can seem unstable, most of all where that element is among its competing phases. In our tests, the formation energies of CoSb, Co₂P, Zr₂Co, HfCo₂, FeGe, FeSi and Cr₃Si lay about 0.1 to 0.2 eV per atom above measured ones, but those of Pt's alloys with Cr or Fe (CrPt₃, FePt, FePt₃ and Fe₃Pt) lay about as far below.", "r²SCAN can give a metal moments that are too large, or that the real one lacks, and can choose the wrong order."], "structure": {"origin_choice": 2, "cell": {"a": 11.573}, "sites": [["Ta", "48f", 0.433, 0.125, 0.125], ["Fe", "16c", 0, 0, 0], ["Al", "32e", 0.2073, 0.2073, 0.2073], ["C", "16d", 0.5, 0.5, 0.5]], "relaxed_in": "r²SCAN", "before_relaxation": {"source": "a guess, made by putting other elements into another crystal's structure, and relaxing or resizing it with learned potentials", "space_group": "Fd-3m", "origin_choice": 2, "cell": {"a": 11.569}, "sites": [["Ta", "48f", 0.4328, 0.125, 0.125], ["Fe", "16c", 0, 0, 0], ["Al", "32e", 0.2067, 0.2067, 0.2067], ["C", "16d", 0.5, 0.5, 0.5]]}}, "values": {"formation_energy_eV_per_atom": -0.548, "energy_above_hull_meV_per_atom": 0, "cohesive_energy_eV_per_atom": 6.74, "band_gap_eV": 0.0, "states_at_fermi_level_per_eV_per_atom": 0.23, "unenhanced_sommerfeld_coefficient_mJ_per_K2_per_mol_of_atoms": 0.55, "density_g_per_cm3": 11.39, "volume_Å3_per_atom": 13.84, "magnetic_order": "antiferromagnetic", "kind_of_order_is_decided_in_this_method": true, "net_moment_μB_per_formula_unit": 0.0, "formation_energy_with_spin_orbit_eV_per_atom": -0.553, "band_gap_with_spin_orbit_eV": 0.0, "states_at_fermi_level_with_spin_orbit_per_eV_per_atom": 0.24, "dimensions_of_bonding": 3, "is_polar": false, "nearest_neighbours_Å": {"Ta–C": 2.19, "Fe–Al": 2.5}, "neighbours": {"Ta": "2 C at 2.19 Å (139° apart), 4 Al (2 at 2.76 and 2 at 2.94 Å), 2 Fe at 2.94 Å and 8 Ta (4 at 3.05 and 4 at 3.14 Å)", "Fe": "6 Al at 2.50 Å and 6 Ta at 2.94 Å [icosahedron]", "Al": "3 Fe at 2.50 Å, 3 Al at 2.69 Å and 6 Ta (3 at 2.76 and 3 at 2.94 Å) [icosahedron]", "C": "6 Ta at 2.19 Å [CTa₆ octahedron]"}, "lowest_mixture_of_other_formulas": [{"formula": "Ta2C", "space_group": "P-3m1", "share_of_atoms": 0.429, "formation_energy_eV_per_atom": -0.698, "structure_is_from": "the Materials Project"}, {"formula": "Ta2FeAl3", "space_group": "P6_3/mmc", "share_of_atoms": 0.367, "formation_energy_eV_per_atom": -0.37, "structure_is_from": "OQMD"}, {"formula": "Fe2Al", "space_group": "P-3m1", "share_of_atoms": 0.122, "formation_energy_eV_per_atom": -0.227, "structure_is_from": "Alexandria"}, {"formula": "TaAl3", "space_group": "I4/mmm", "share_of_atoms": 0.082, "formation_energy_eV_per_atom": -0.369, "structure_is_from": "the Materials Project"}], "energy_above_that_mixture_meV_per_atom": -55}, "notes_on_the_results": {"notes": ["The formation energy is relative to bcc Ta, ferromagnetic bcc Fe, fcc Al and graphite.", "The relaxed crystal is itself among the listed phases, one built by analogy with a form of Ta₃CoAl₂C."]}, "run_times": {"relaxation_and_ground_state": ["The learned potential PET-OMat, first guess at the structure, which DFT may not use (28 atoms): 7 s on 4 vCPUs (AMD EPYC).", "r²SCAN single point, 5 runs (28 atoms): from 13 s (5×5×5 k-mesh, light settings) to 38 s (3×3×3 k-mesh, spin-polarised) on 4 vCPUs (AMD EPYC), summing to 1.9 min.", "r²SCAN single point, 10 runs (spin-polarised): from 9 s (28 atoms, 5×5×5 k-mesh, light settings) to 56 s (56 atoms, 64 k-points, light settings) on 16 vCPUs, summing to 4.2 min.", "r²SCAN relaxation, 5 runs (28 atoms, 5×5×5 k-mesh): from 9 s (5 steps) to 54 s (spin-polarised, 6 steps) on 16 vCPUs (AMD EPYC), summing to 2.0 min.", "r²SCAN single point with band energies (28 atoms, 6×6×6 k-mesh, bands at 95 k-points, spin-polarised): 60 s on 16 vCPUs (AMD EPYC).", "r²SCAN single point with density of states (28 atoms, 75 k-points, 600-point k-mesh for the density of states, spin-polarised): 47 s on 16 vCPUs (AMD EPYC).", "r²SCAN+SOC single point with density of states (28 atoms, 75 k-points, 600-point k-mesh for the density of states): 2.0 min on 16 vCPUs (AMD EPYC).", "Together these used 2.8 vCPU-hours."]}}